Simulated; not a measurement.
{"formula": "Pu5Si3", "space_group": "I4/mcm", "property": "plasma frequency and Fermi velocity", "method": {"name": "r²SCAN", "program": "The DFT code and BoltzTraP2 26.3.1", "known_error": "In our tests on 28 metals, its plasma frequencies missed the measured ones by 13% in the median and were mostly too high, most of all in the magnets Fe and FeSn, at 1.7 and 2.6 times the measured."}, "notes": ["BoltzTraP2 interpolated the bands from 2730 irreducible k-points. The sums over the Fermi surface are at 300 K, without spin–orbit coupling. The plasma frequency is Drude's, unscreened. All electrons are taken to have one mean free path λ, which isn't calculated. Correlations that make electrons heavier are left out.", "In reality an actinide's 5f bands are much changed by spin–orbit coupling and by correlation, which are left out, so these figures are only a rough guide wherever those bands reach the Fermi level.", "These are the figures of the magnetic order that is given, and can change much with that order.", "The remaining notes are on the crystal's structure and ground state.", "A partly filled 5f shell has several states in r²SCAN, and a calculation can end in one that is up to 0.1 eV per atom above the lowest, with another gap and another ranking of the magnetic orders. In our tests, r²SCAN's volumes for metals with moments on plutonium ran from 6% too small to 10% too large.", "The ground state's moments on plutonium are the spins alone, without the orbital moments that spin–orbit coupling brings. The real moments on plutonium, and their order, may be quite different, and in many such metals they vanish.", "DFT can miss strong correlation in the 5f bands of plutonium, so the real states at the Fermi level may be quite different.", "r²SCAN can give a metal moments that are too large, or that the real one lacks, and can choose the wrong order."], "caution": "The crystal's structure or ground state is in some doubt; see the notes after the results.", "structure": {"cell": {"a": 11.579, "c": 5.569}, "sites": [["Pu", "4b", 0, 0.5, 0.25], ["Pu", "16k", 0.0851, 0.2147, 0], ["Si", "4a", 0, 0, 0.25], ["Si", "8h", 0.1587, 0.6587, 0]], "relaxed_in": "r²SCAN", "starting_structure": "a measured one from the Crystallography Open Database"}, "values": {"plasma_frequency_eV": 1.56, "rms_fermi_velocity_1e5_m_per_s": 1.43, "resistivity_times_mean_free_path_1e-16_ohm_m2": 51.2, "lowest_plasma_frequency_eV": 0.76, "highest_plasma_frequency_eV": 2.47, "resistivity_times_mean_free_path_along_best_axis_1e-16_ohm_m2": 35.7, "resistivity_times_mean_free_path_along_worst_axis_1e-16_ohm_m2": 65.4, "spin_polarisation_of_current_percent": -49}, "ground_state": {"method": "r²SCAN", "program": "dft", "energy_above_hull_meV_per_atom": 0, "magnetic_order": "ferromagnetic"}, "notes_on_the_results": {"notes": ["The plasma frequency is 0.76 eV in the ab plane and 2.47 along c, with a root mean square of 1.56.", "The resistivity times λ is 65.4 × 10⁻¹⁶ Ω m² in the ab plane and 35.7 along c, with a harmonic mean of 51.2.", "The mean plasma frequency is 0.78 eV for the majority spin and 1.35 eV for the minority spin, which add in squares. In these sums the two spins have 1.04 and 0.02 states per eV and atom, with root-mean-square velocities of 0.73 and 9.18 × 10⁵ m/s. With one relaxation time, the current's spin polarisation is 49%, in favour of the minority spin.", "The remaining notes are on the crystal's structure and ground state.", "Its volume ends 5% larger than in the measured structure from which it began, which is beyond the usual error.", "Learned potentials relaxed some other structures of this formula and put them higher, and DFT didn't calculate them, so one may still be lower.", "Spin–orbit coupling takes the ground state's density of states at the Fermi level from 1.06 to 1.65 per eV per atom. So large a change may come from a sharp peak, and is then unreliable."]}, "run_times": {"this_property": ["r²SCAN single point with band energies, 32 runs (16 atoms, 320 k-points, spin-polarised): from 2.0 min (bands at 159 k-points) to 4.8 min (bands at 199 k-points) on 16 vCPUs (AMD EPYC), summing to 1.9 h.", "BoltzTraP2, band interpolation and Boltzmann transport, 6 runs (16 atoms): from 8 s (35 bands, 31 irreducible k-points) to 79 s (37 bands, 2,730 irreducible k-points) on 4 vCPUs (Intel Xeon), summing to 2.3 min.", "Together these used 30 vCPU-hours."]}}